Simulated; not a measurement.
{"formula": "Y4OsCl4", "space_group": "C2/c", "property": "refractive index and optical absorption", "method": {"name": "r²SCAN+rVV10 by independent particles, moved to HSE06's gap, without excitons, local fields, phonons or spin–orbit coupling", "program": "dft", "known_error": "In our tests on 54 crystals with direct gaps over 1.2 eV, it missed the refractive index measured below the gap by 3% on average, while Abbe numbers were about a quarter too high, and absorption near the edge was often only half the measured."}, "notes": ["If p, d or f levels of Os form a band edge, spin–orbit coupling mixes them, which can brighten a weak or forbidden transition, though not one that parity forbids.", "The onsets share the error of HSE06's gap. In our tests on 13 compounds of Ru, Rh or Os without moments, to which it gave under 2.3 eV, HSE06's gap was always wider than the measured one, by 0.35 eV on average.", "Coordinates of k are in the reciprocal axes of the conventional cell.", "The remaining notes are on the crystal's structure and ground state.", "With spin–orbit coupling a gap in r²SCAN+rVV10 is usually too narrow, so it needn't be nearer the real one than the gap without."], "caution": "Some of these results are doubtful; see the notes after them.", "structure": {"cell": {"a": 12.072, "b": 11.901, "c": 6.491, "beta": 90.37}, "sites": [["Y", "8f", 0.0771, 0.1842, 0.4873], ["Y", "8f", 0.1821, 0.0773, 0.0089], ["Os", "4e", 0, 0.9927, 0.25], ["Cl", "8f", 0.1206, 0.3035, 0.1014], ["Cl", "8f", 0.1958, 0.3844, 0.6014]], "relaxed_in": "r²SCAN+rVV10", "starting_structure": "a calculated one from the Open Quantum Materials Database"}, "values": {"refractive_index_at_long_wavelengths": 2.85, "electronic_permittivity": 8.13, "refractive_index_at_589_nm": 3.53, "refractive_index_at_589_nm_by_polarisation": {"along b": 3.2, "nearly perpendicular to the bc plane": 3.27, "at 7° from c": 4.08}, "birefringence_at_long_wavelengths": 0.128, "birefringence_at_589_nm": 0.883, "abbe_number": null, "onset_of_direct_absorption_at_1_per_μm_eV": 1.52, "onset_above_band_gap_eV": 0.23, "onset_of_direct_absorption_at_10_per_μm_eV": 1.87, "direct_absorption_at_589_nm_per_μm": 16, "efficiency_of_an_ideal_solar_cell_0.5_μm_thick_by_direct_absorption_percent": 27.2}, "ground_state": {"method": "r²SCAN+rVV10", "program": "dft", "energy_above_hull_meV_per_atom": 0, "magnetic_order": "none"}, "notes_on_the_results": {"notes": ["Every transition is moved up by 0.44 eV, which makes the least direct gap 1.30 eV, as in HSE06. That is also its band gap, to within 0.02 eV.", "The transition across r²SCAN+rVV10's least direct gap, at the zone-boundary point k = (0.5, 0.5, 0), is forbidden or nearly so: its Kane energy 2|p|²/m is under 0.01 eV. The first transition at that point whose mean Kane energy is 1 eV or more lies 1.39 eV higher.", "The polarisations' onsets lie close together: their spread, from where one reaches 1 per μm to where all do, is 0.06 eV.", "Up to 8 eV, the mean ε₂, smoothed by 0.1 eV, has peaks of 8.7 at 2.4 eV, 7.0 at 3.0 eV and 8.9 at 4.0 eV.", "Light of 589 nm lies above the direct gap, so the index there is the real part of a complex one, which we haven't tested and which can change fast with the wavelength. The mean index doesn't rise from 656 nm to 486, where it is 3.53 and 2.67, so it has no Abbe number.", "Sunlight (AM1.5G) offers 36.0 mA/cm² above the band gap of 1.29 eV, of which a film 500 nm thick on a mirror, with no reflection at its front, absorbs 29.7. With only the radiative loss of a perfect absorber with that gap, a film's efficiency would be 27.2%.", "Spin–orbit coupling, which is left out, narrows the least direct gap by 0.08 eV, and may move the onsets by as much.", "The remaining notes are on the crystal's structure and ground state.", "At its size, the gap in r²SCAN+rVV10 is typically 20 to 40% too narrow, by our tests, and can be under half the real one."]}, "run_times": {"this_property": ["HSE06 single point with band energies (18 atoms, 45 k-points, bands at 7 k-points): 42 s on 32 vCPUs (Intel Xeon).", "HSE06 single point (18 atoms, 45 k-points): 61 s on 32 vCPUs (Intel Xeon).", "r²SCAN+rVV10 single point with independent-particle optics (18 atoms, 75 k-points, 223 bands, k·p interpolation between the k-points): 96 s on 16 vCPUs (Intel Xeon).", "r²SCAN+rVV10 single point with independent-particle optics (18 atoms, 75 k-points, 1 k-point for the optics, 78 empty bands): 34 s on 16 vCPUs (Intel Xeon).", "Together these used 90 vCPU-minutes."]}}